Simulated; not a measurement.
{"formula": "Mg6ZnBi", "space_group": "Amm2", "property": "plasma frequency and Fermi velocity", "method": {"name": "r²SCAN", "program": "The DFT code and BoltzTraP2 26.3.1", "known_error": "In our tests on 28 metals, its plasma frequencies missed the measured ones by 13% in the median and were mostly too high, most of all in the magnets Fe and FeSn, at 1.7 and 2.6 times the measured."}, "notes": ["BoltzTraP2 interpolated the bands from 1332 irreducible k-points. The sums over the Fermi surface are at 300 K, without spin–orbit coupling. The plasma frequency is Drude's, unscreened. All electrons are taken to have one mean free path λ, which isn't calculated. Correlations that make electrons heavier are left out."], "caution": "The crystal's structure or ground state is in some doubt; see the notes after the results.", "values": {"plasma_frequency_eV": 4.94, "rms_fermi_velocity_1e5_m_per_s": 7.66, "resistivity_times_mean_free_path_1e-16_ohm_m2": 16.3, "lowest_plasma_frequency_eV": 4.19, "highest_plasma_frequency_eV": 5.5, "resistivity_times_mean_free_path_along_best_axis_1e-16_ohm_m2": 13.2, "resistivity_times_mean_free_path_along_worst_axis_1e-16_ohm_m2": 21.5}, "structure": {"cell": {"a": 5.169, "b": 6.206, "c": 11.138}, "sites": [["Mg", "2a", 0, 0, 0], ["Mg", "2b", 0.5, 0, 0.1668], ["Mg", "4d", 0, 0.2466, 0.2494], ["Mg", "4e", 0.5, 0.2439, 0.4226], ["Zn", "2a", 0, 0, 0.4655], ["Bi", "2b", 0.5, 0, 0.6707]], "relaxed_in": "r²SCAN", "starting_structure": "a calculated one from the Alexandria database"}, "ground_state": {"method": "r²SCAN", "program": "dft", "energy_above_hull_meV_per_atom": 119, "magnetic_order": "none"}, "notes_on_the_results": {"notes": ["The plasma frequency is 5.50 eV along a, 5.03 along c and 4.19 along b, with a root mean square of 4.94. On their own k-mesh, these sums have 0.35 states per eV and atom at the Fermi level.", "The resistivity times λ is 13.2 × 10⁻¹⁶ Ω m² along a, 16.2 along c and 21.5 along b, with a harmonic mean of 16.3.", "The remaining notes are on the crystal's structure and ground state.", "Learned potentials relaxed some other structures of this formula and put them higher, and DFT didn't calculate them, so one may still be lower."]}, "run_times": {"this_property": ["r²SCAN single point with band energies (8 atoms, 240 k-points, bands at 80 k-points): 20 s on 4 vCPUs (AMD EPYC).", "r²SCAN single point with band energies, 6 runs (8 atoms, 240 k-points): from 11 s (bands at 195 k-points) to 27 s (bands at 1,332 k-points) on 16 vCPUs (AMD EPYC), summing to 1.9 min.", "BoltzTraP2, band interpolation and Boltzmann transport, 4 runs (8 atoms, 6 bands): from 9 s (80 irreducible k-points) to 19 s (1,332 irreducible k-points) on 4 vCPUs (AMD EPYC), summing to 46 s.", "Together these used 35 vCPU-minutes."]}}